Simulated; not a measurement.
{"formula": "Ba2TaWO6", "space_group": "Fm-3m", "property": "lattice thermal conductivity", "of": {"temperature_K": 600}, "method": {"name": "the phonons' Boltzmann equation with three-phonon, four-phonon and isotope scattering but none by spins, and wave-like tunnelling between branches, on forces from r²SCAN+U", "program": "The DFT code, phono3py 4.13 and FourPhonon 1.3, with our own scripts for the force constants", "known_error": "In our test of r²SCAN near 300 K on 44 crystals that are bonded in three dimensions, it lay typically 13% above single crystals' measured values and 50% above polycrystals', and one in ten was off by a factor of 2. None of those was a metal or a magnet, or held hydrogen."}, "notes": ["The crystal is taken as perfectly ordered, and any mixing of its elements on one kind of site, as in a solid solution, would usually lower the conductivity, and greatly if their masses differ widely.", "The conductivity is a mean over directions, for the perfect lattice as it is at 0 K, whether or not that survives to this temperature.", "The force constants were fitted to the forces in 26 randomly displaced supercells, with Born charges found by perturbation theory with PBEsol+U, on the crystal as relaxed in that, with a U of 6.2 eV on W.", "The strongest bonds set the cubic forces' share, which says little of a loosely held atom.", "The carriers' medians are weighted by the heat that each mode carries, and that of the free path needn't be the product of the other two. These medians follow whichever modes still carry the heat, so more scattering can raise them.", "Branches are counted from the lowest at each wavevector.", "The phonons' mesh has 729 wavevectors, and a listed mode's share of the heat is that of all its equivalent wavevectors together. The modes nearest Γ also stand for the longer waves that the mesh misses, so their shares, and those of the lowest frequencies, depend on the mesh.", "Tunnelling between branches is in the conductivity, and is left out of the shares of the heat and of the medians.", "The heat capacity and the diffusivity too are the vibrations' alone.", "Wavevectors q are in the reciprocal axes of the conventional cell.", "The values leave out spin–orbit coupling.", "The remaining notes are on the crystal's structure and ground state.", "The gap in r²SCAN+U may be too narrow, but a U on Mo or W can also open a gap in a crystal that is really a metal.", "The magnetic orders were compared without spin–orbit coupling, which is strong on W, and can change which is lowest.", "r²SCAN+U can choose the wrong magnetic order, or give one to a crystal that really has none."], "caution": "The crystal's structure or ground state is in some doubt; see the notes after the results.", "structure": {"cell": {"a": 8.229}, "sites": [["Ba", "8c", 0.25, 0.25, 0.25], ["Ta", "4a", 0, 0, 0], ["W", "4b", 0.5, 0.5, 0.5], ["O", "24e", 0.2424, 0, 0]], "relaxed_in": "r²SCAN+U (U = 3 eV on W)", "starting_structure": "a calculated one from the Alexandria database"}, "values": {"conductivity_W_per_m_K": 4.8, "isotopically_pure_conductivity_W_per_m_K": 4.9, "conductivity_in_100_nm_grains_W_per_m_K": 3.9, "frequency_below_which_heat_is_carried_in_100_nm_grains_cm-1": {"50%": 111, "90%": 322}, "percent_of_heat_by_the_lowest_three_branches_in_100_nm_grains": 45, "lattice_thermal_diffusivity_mm2_per_s": 1.7, "isochoric_heat_capacity_MJ_per_m3_K": 2.8, "heat_carriers": {"median_free_path_nm": 10, "median_speed_km_per_s": 2.8, "median_lifetime_ps": 4.1, "percent_of_heat_capacity_that_carries_half_the_heat": 1.9}, "frequency_below_which_heat_is_carried_cm-1": {"50%": 84, "90%": 286}, "percent_of_heat_by_frequency_cm-1": {"0 to 50": 26, "50 to 100": 28, "100 to 150": 20, "150 to 200": 12, "200 to 250": 2, "250 to 300": 3, "300 to 350": 2, "350 to 400": 3, "over 400": 4}, "percent_of_heat_by_branch": {"1": 17, "2": 15, "3": 22, "4": 2, "5": 2, "6": 1, "7 to 30": 40}, "modes_that_carry_the_most_heat": [{"branch": 3, "at": "q = (1/9, 1/9, 1/9)", "equivalent_wavevectors": 8, "frequency_cm-1": 43, "speed_km_per_s": 5.5, "lifetime_ps": 18, "percent_of_heat": 7.3}, {"branch": 3, "at": "q = (1/3, 1/9, 1/9)", "equivalent_wavevectors": 24, "frequency_cm-1": 84, "speed_km_per_s": 4.9, "lifetime_ps": 7.3, "percent_of_heat": 4.9}, {"branch": 3, "at": "q = (2/9, 0, 0)", "equivalent_wavevectors": 6, "frequency_cm-1": 55, "speed_km_per_s": 5.7, "lifetime_ps": 13, "percent_of_heat": 4.1}, {"branch": 2, "at": "q = (1/9, 1/9, 1/9)", "equivalent_wavevectors": 8, "frequency_cm-1": 27, "speed_km_per_s": 3.4, "lifetime_ps": 25, "percent_of_heat": 3.9}, {"branch": 1, "at": "q = (1/9, 1/9, 1/9)", "equivalent_wavevectors": 8, "frequency_cm-1": 27, "speed_km_per_s": 3.4, "lifetime_ps": 25, "percent_of_heat": 3.9}, {"branch": 3, "at": "q = (2/9, 2/9, 0)", "equivalent_wavevectors": 12, "frequency_cm-1": 71, "speed_km_per_s": 5.2, "lifetime_ps": 8.4, "percent_of_heat": 3.6}, {"branch": 1, "at": "q = (1/3, 1/9, 1/9)", "equivalent_wavevectors": 24, "frequency_cm-1": 46, "speed_km_per_s": 2.9, "lifetime_ps": 9.9, "percent_of_heat": 2.4}, {"branch": 1, "at": "q = (2/9, 0, 0)", "equivalent_wavevectors": 6, "frequency_cm-1": 27, "speed_km_per_s": 2.9, "lifetime_ps": 26, "percent_of_heat": 2.1}], "heat_capacity_weighted_anharmonic_linewidth_percent_of_frequency": 3.4, "cubic_forces_at_classical_thermal_displacements_percent_of_harmonic": 21, "four_phonon_percent_of_heat_carrying_phonons_scattering": 13, "tunnelling_percent_of_conductivity": 9}, "ground_state": {"method": "r²SCAN+U", "program": "dft", "energy_above_hull_meV_per_atom": 33, "magnetic_order": "antiferromagnetic"}, "notes_on_the_results": {"notes": ["The forces are those of the antiferromagnetic state that was calculated, at 0 K. Its spins then have less symmetry than the crystal, so the fit averages the force constants over their domains, and misses the harmonic forces by 2.1%. Heat that the spins carry is left out, and so is their scattering of phonons. That scattering would lower the lattice's part, above all where the spins are disordered. In our test at 300 K, MnF₂, MnO and MnTe, and NiO and Fe₂O₃ with a U, came out at 0.7 to 1.4 times their measured conductivities, but Cr₂O₃ at 3.4 times.", "The conductivity would be 16% higher without four-phonon scattering, and 1% higher in the relaxation-time approximation.", "Our own correction for the longest sound waves, which phono3py's mesh samples poorly, gives 11% of the conductivity.", "The grains' walls are taken to scatter every phonon. The conductivity in grains includes 0.41 W/(m K) of tunnelling, which was calculated again with the walls' scattering added to the modes' widths.", "Tunnelling isn't calculated again for the mean values without four-phonon scattering and with one isotope of each element, but is held at 0.42 W/(m K).", "By the fitted force constants, the lowest optical mode at Γ is 115 cm⁻¹, with 100% of its kinetic energy on Ba; and the lowest mode of the waves that double the cell, at L, is 87 cm⁻¹, moving the atoms mostly across the wavevector, with 77% of its kinetic energy on Ba and 20% on Ta. A mode can be low because its atoms are heavy, so these shares needn't show which atom is held most loosely.", "A separate calculation of its harmonic spectrum, by frozen waves, found no imaginary mode at its own wavevectors.", "The remaining notes are on the crystal's structure and ground state.", "The lowest calculated mixture of competing phases rests on the fitted energy of W, with which that metal's compounds are usually off by 0.1 eV for each of its atoms, and seldom by over 0.3. Alloys and other metal-rich compounds of W are left out in r²SCAN+U, and one of them might lower the mixture."]}, "run_times": {"this_property": ["Drawing of randomly displaced supercells: 1 s on 4 vCPUs (Intel Xeon).", "r²SCAN+U single point, 30 runs (spin-polarised): from 21 s (60 atoms, 2×2×2 k-mesh) to 86 s (100 atoms, 12 k-points) on 16 vCPUs (AMD EPYC), summing to 21 min.", "PBEsol+U single point, 2 runs (20 atoms, spin-polarised): 13 s (36 k-points) and 24 s (150 k-points) on 4 vCPUs (AMD EPYC).", "PBEsol+U relaxation (20 atoms, 36 k-points, spin-polarised, 5 steps): 26 s on 4 vCPUs (AMD EPYC).", "PBEsol+U single point with band energies, 3 runs (20 atoms, 150 k-points, spin-polarised): from 9 s (bands at 18 k-points) to 20 s (bands at 66 k-points) on 16 vCPUs (AMD EPYC), summing to 40 s.", "PBEsol+U DFPT permittivity and Born charges with their ground state (20 atoms, 64 k-points, further k-points of its own for the field's response, spin-polarised): 30 s on 16 vCPUs (AMD EPYC).", "phono3py and FourPhonon, phonon Boltzmann transport with three-phonon scattering and randomly sampled four-phonon processes, after a fit of force constants to given forces (10 atoms, 729 three-phonon q-points): 60 s on 16 vCPUs (AMD EPYC).", "Together these used 6.4 vCPU-hours."]}}